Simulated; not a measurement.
{"formula": "RhAsSe", "space_group": "Pca2_1", "property": "relaxed structure and formation energy", "method": {"name": "r²SCAN", "program": "dft", "known_error": "On compounds other than oxides and halides in our tests, it missed measured formation enthalpies by 0.06 eV per atom and volumes by 1.6% on average. Its competing phases and elements may have used any of our builds. Put on one zero, their energies agreed within 0.13 meV per atom in nine of ten, but about one magnetic run in fifty ended in another state."}, "notes": ["A learned potential took the relaxation's first steps, and DFT finished it. No distortion of lower symmetry was looked for, except any that an order of spins or orbitals brings, so the crystal may be unstable against one.", "The hull is built from a list of measured and predicted phases of these elements, in the same method. Most of those were relaxed by a learned potential and then loosely by DFT, which in a few left the potential's cell as it was.", "In our tests the cohesive energies of 22 transition metals missed by 0.4 eV per atom on average, and a compound carries its elements' errors in proportion.", "The formation energy is relative to fcc Rh, black As (not its usual form) and trigonal Se."], "structure": {"cell": {"a": 5.966, "b": 5.99, "c": 5.955}, "sites": [["Rh", "4a", 0.0066, 0.2428, 0], ["As", "4a", 0.1185, 0.1271, 0.3788], ["Se", "4a", 0.1166, 0.6361, 0.1133]], "relaxed_in": "r²SCAN", "before_relaxation": {"source": "a calculated one from the Open Quantum Materials Database", "space_group": "Pca2_1", "cell": {"a": 5.999, "b": 6.017, "c": 5.989}, "sites": [["Rh", "4a", 0.0059, 0.2439, 0], ["As", "4a", 0.1197, 0.1266, 0.3779], ["Se", "4a", 0.1171, 0.6355, 0.114]]}}, "values": {"formation_energy_eV_per_atom": -0.674, "energy_above_hull_meV_per_atom": 0, "cohesive_energy_eV_per_atom": 4.29, "band_gap_eV": 1.04, "gap_is_direct": false, "least_direct_gap_eV": 1.54, "density_g_per_cm3": 8.01, "volume_Å3_per_atom": 17.74, "magnetic_order": "none", "dimensions_of_bonding": 3, "is_polar": true, "nearest_neighbours_Å": {"As–Se": 2.43, "Rh–As": 2.45}, "neighbours": {"Rh": "3 As at 2.45 Å and 3 Se (1 at 2.52, 1 at 2.53 and 1 at 2.54 Å) [RhAs₃Se₃ octahedron, angles 84 to 96°]", "As": "1 Se at 2.43 Å and 3 Rh at 2.45 Å", "Se": "1 As at 2.43 Å and 3 Rh (1 at 2.52, 1 at 2.53 and 1 at 2.54 Å)"}, "lowest_mixture_of_other_formulas": [{"formula": "RhAs2", "space_group": "P2_1/c", "share_of_atoms": 0.5, "formation_energy_eV_per_atom": -0.568, "structure_is_from": "the Materials Project"}, {"formula": "RhSe2", "space_group": "Pnma", "share_of_atoms": 0.5, "formation_energy_eV_per_atom": -0.517, "structure_is_from": "the Materials Project"}], "energy_above_that_mixture_meV_per_atom": -131}, "measured": ["Measured on RhAsSe (pyrite type, Pa-3): density 8.16 g/cm³ (298 K, X-ray density).", "Measured on RhAsSe (pyrite-type derivative): density 8.16 g/cm³ (298 K, X-ray density)."], "notes_on_the_results": {"notes": ["Through its 3 Se, Rh shares corners with 6 Rh (Rh–Se–Rh 115 to 116°). That count leaves out As.", "Another structure of this formula, one from the Materials Project in space group P2_13, lies 10 meV per atom above the crystal.", "The relaxed crystal is itself among the listed phases, one from Alexandria.", "No moments survive from a start with parallel spins.", "The band gap is indirect, from a point near k = (0.4, 0.4, 0) to a point near k = (0.43, 0.5, 0.42). The least direct gap lies at a point near k = (0.37, 0.33, 0.15). Here k is in the reciprocal axes of the conventional cell.", "At its size, the gap in r²SCAN is typically 20 to 40% too narrow, by our tests, and can be under half the real one."]}, "run_times": {"relaxation_and_ground_state": ["The learned potential PET-MAD, first guess at the structure, which DFT may not use (12 atoms): 13 s on 4 vCPUs (AMD EPYC).", "r²SCAN single point, 2 runs (12 atoms): 27 s (54 k-points, spin-polarised) and 34 s (200 k-points) on 4 vCPUs (AMD EPYC).", "r²SCAN relaxation (12 atoms, 54 k-points, 5 steps): 28 s on 4 vCPUs (AMD EPYC).", "r²SCAN single point with band energies, 2 runs (12 atoms, 54 k-points): 14 s (bands at 85 k-points) and 16 s (bands at 99 k-points) on 16 vCPUs (AMD EPYC).", "r²SCAN single point with band energies, 2 runs (12 atoms, 54 k-points): 28 s (bands at 60 k-points) and 31 s (bands at 40 k-points) on 4 vCPUs (AMD EPYC).", "Together these used 19 vCPU-minutes."]}}